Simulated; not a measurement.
{"formula": "Ga2Se3", "space_group": "Cc", "property": "a U for most anions' p and metals' d shells, and the gap", "method": {"name": "ACBN0, starting from the crystal as relaxed in r²SCAN", "program": "Octopus 16.4; Quantum ESPRESSO 7.5", "run_in": "PBEsol+U by ACBN0", "as_run": ["Octopus calculated a U, less its J, for each shell below, from its own orbitals and occupations by ACBN0, self-consistently in PBEsol, without spin or spin–orbit coupling and with no atom moved."], "by_quantity": ["band gap: PBEsol with ACBN0's U's"], "in_general": "ACBN0 gives most anions' p shells and most metals' filled or filling d shells a U, from their Hartree–Fock energy, self-consistently in PBEsol without spin–orbit coupling. Its orbitals aren't orthogonalised, which can change gaps by 1 eV. A magnet starts from its ground state's order, and its orbitals' states aren't searched. On 67 crystals, four magnetic, our tests missed measured gaps by 0.5 eV on average, and by up to 2.4. Octopus calculates the U's and the bands, and Quantum ESPRESSO checks the gap with the same U's. Our own scripts read the gaps from them."}, "notes": ["Octopus calculated a U, less its J, for each shell below, from its own orbitals and occupations by ACBN0, self-consistently in PBEsol, without spin or spin–orbit coupling and with no atom moved.", "The band edges were sought on the k-mesh, and at the ground state's own edges and nearest valleys."], "structure": {"cell": {"a": 6.727, "b": 11.829, "c": 6.696, "beta": 108.6}, "sites": [["Ga", "4a", 0, 0.085, 0], ["Ga", "4a", 0.032, 0.2514, 0.5036], ["Se", "4a", 0.1342, 0.4146, 0.3631], ["Se", "4a", 0.145, 0.2565, 0.8898], ["Se", "4a", 0.1617, 0.0782, 0.3849]], "relaxed_in": "r²SCAN", "starting_structure": "a measured one from the Crystallography Open Database"}, "values": {"band_gap_by_ACBN0_in_eV": 1.89, "mean_U_of_the_most_electronegative_anion's_p_shell_by_ACBN0_in_eV": 4.6}, "notes_on_the_results": {"notes": ["Hubbard U: Ga1 3d 19.90, Ga2 3d 19.91, Se1 4p 4.34, Se2 4p 4.72 and Se3 4p 4.79 eV. No other shell gets one. A state counts towards a U by its share on that shell, so the U is smaller, often by half, where the shell's band mixes with another.", "Band gap: those U's give 1.89 eV (Quantum ESPRESSO, which checks it, gives 1.90 eV). It is direct. In plain PBEsol, on the same structure, the gap is 1.09 eV."]}, "run_times": {"this_calculation": ["Octopus, PBEsol ACBN0 self-consistent DFT+U ground state with a second run without U (10 atoms, 2×2×2 k-mesh, 40×40×40 real-space grid): 18 min on 16 vCPUs (AMD EPYC)."]}}